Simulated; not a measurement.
{"formula": "BiTa3O9", "space_group": "P2_1/m", "property": "vacancy", "of": {"defect": "Bi vacancy", "charge": 0}, "method": {"name": "r²SCAN supercell, relaxed in a fixed cell", "program": "dft", "known_error": "In 25 pure metals the vacancy's energy was 0.3 eV from the measured one on average and up to 1.1 eV off, and five vacancies other than O's in compounds with a gap were 0.2 to 1.1 eV too low; no alloy or metallic compound was checked, and of magnetic compounds only two oxides, whose O vacancies were 0.3 and 0.9 eV too high."}, "notes": ["It is in a supercell of 104 atoms that repeats every 11.2 Å.", "In the compound the chemical potential of Bi is at most its element's, and wherever it is lower, the vacancy costs less by as much.", "Only the neutral defect was calculated, though in a crystal with a gap a charged one may cost less.", "The values leave out spin–orbit coupling.", "The remaining notes are on the crystal's structure and ground state.", "With spin–orbit coupling a gap in r²SCAN is usually too narrow, so it needn't be nearer the real one than the gap without."], "caution": "Some of these results are doubtful; see the notes after them.", "structure": {"cell": {"a": 5.393, "b": 7.545, "c": 8.25, "beta": 92.55}, "sites": [["Bi", "2e", 0.0409, 0.25, 0.438], ["Ta", "2a", 0, 0, 0], ["Ta", "4f", 0.4729, 0.0062, 0.6995], ["O", "2e", 0.087, 0.25, 0.9838], ["O", "2e", 0.3518, 0.25, 0.6601], ["O", "2e", 0.435, 0.25, 0.3122], ["O", "4f", 0.1573, 0.5563, 0.789], ["O", "4f", 0.2664, 0.537, 0.4681], ["O", "4f", 0.3176, 0.55, 0.1228]], "relaxed_in": "r²SCAN", "starting_structure": "a calculated one from the Alexandria database"}, "values": {"formation_energy_with_its_atom_put_in_its_element_eV": 6.77, "the_same_with_no_atom_moved_eV": 9.2, "element_as": "rhombohedral Bi (space group R-3m)", "change_of_net_moment_muB": 1.0}, "ground_state": {"method": "r²SCAN", "program": "dft", "energy_above_hull_meV_per_atom": 11, "magnetic_order": "none"}, "notes_on_the_results": {"notes": ["Relaxing moves the nearest atoms: 8 O by between 0.39 Å inwards and 0.18 Å outwards. That counts only the distance from the site, and the whole move is up to 0.96 Å. The distances that shorten by 0.4 Å or more, to under 3.6 Å, are 1 O–O from 3.21 to 1.32 Å, 2 O–Ta from 3.99 to 3.27 Å, 2 O–Ta from 4.15 to 3.48 Å, 2 O–O from 4.55 to 3.49 Å and 2 O–O from 4.24 to 3.51 Å.", "The crystal's gap in r²SCAN is 3.42 eV, and the vacancy leaves 1.0 empty states in it, about 1.6 eV above the valence band. Its filled levels lie up to about 0.2 eV above the valence band.", "Many real oxides, nitrides and halides trap a hole on one or two anions beside a cation's vacancy, and a functional without exact exchange tends to spread it. So such a vacancy's empty levels may lie much deeper in the gap, and nothing here shows that it is a shallow acceptor.", "The vacancy is set against the supercell relaxed without it, which lies 0.04 eV under the undistorted crystal. One Bi lies 7.5 Å away, about as far as the supercell reaches, yet its bond to one O, which is 7.4 Å from the defect, goes from 2.41 to 2.30 Å. So the distortion may be that of the defect and its copies together, and a lone one's may differ. A learned potential (PET-OMat) gave DFT its first guess, and found no other low minimum by pushing the atoms around this vacancy. Eight further starting structures for DFT had a new bond between two of the vacancy's anions, or one anion moved into the empty site. One of the second kind gave the lowest form. Its lead over the other forms may include the crystal's own gain. Also relaxed: the same site from a starting structure with bonded anions, 0.23 eV higher (its largest move is O's 1.80 Å and its shortest new contact is O–O at 1.33 Å); the same site from a starting structure with bonded anions, 0.28 eV higher (its largest move is O's 1.72 Å and its shortest new contact is O–O at 1.33 Å); the same site from a starting structure with an anion in the empty site, 0.40 eV higher (its largest move is O's 0.90 Å and its shortest new contact is O–O at 1.33 Å); the same site from a starting structure with bonded anions, 0.45 eV higher; the same site from its first guess, 0.57 eV higher; the same site from a starting structure with bonded anions, 0.59 eV higher; the same site from a starting structure with an anion in the empty site, 0.88 eV higher.", "The remaining notes are on the crystal's structure and ground state.", "Without spin–orbit coupling, a wide gap in r²SCAN of an oxide of Bi is typically within about 10% of the measured edge of absorption."]}, "run_times": {"this_property": ["The learned potential PET-OMat, relaxations of a supercell with a vacancy (103 atoms, 1 defect position): 92 s on 16 vCPUs (Intel Xeon).", "r²SCAN relaxation in a fixed cell, 19 runs (9 k-points): from 85 s (103 atoms, 12 steps) to 3.7 min (103 atoms, 18 steps) on 16 vCPUs (AMD EPYC), summing to 46 min.", "r²SCAN single point, 24 runs: from 52 s (103 atoms, 9 k-points, spin-polarised) to 98 s (103 atoms, 12 k-points, spin-polarised) on 16 vCPUs (AMD EPYC), summing to 31 min.", "r²SCAN single point, 2 runs (26 atoms): 15 s (36 k-points) and 19 s (48 k-points) on 4 vCPUs (AMD EPYC).", "Together these used 21 vCPU-hours.", "Its runs, timed or not, include those on the perfect crystal, but not any shared ones behind its element's energy."]}}